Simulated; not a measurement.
{"formula": "MgZnSe2", "space_group": "Pmn2_1", "property": "surface energy and band edges", "of": {"face": "(1 0 0)", "termination": "MgZnSe2, with MgZnSe2 at 2.04 Å beneath it as cut"}, "method": {"name": "r²SCAN+rVV10 on a slab, with HSE06 for the band edges that are marked so", "program": "dft", "known_error": "In our tests on ten faces, ionisation energies were on average 0.4 eV off in HSE06 and 0.8 in r²SCAN, and up to 1.1 and 1.7 too low (MgO), and seven faces' affinities 0.3 and 0.4 eV off on average, and up to 0.9 and 1.2; the surface energy is untested."}, "notes": ["The cut breaks 4.2 Mg–Se (2.54 Å) and 4.2 Zn–Se (2.47 Å) bonds per nm², for the two new faces together.", "The slab is bare and stoichiometric. A learned potential (PET-OMat) chose its cut and starting positions, from which r²SCAN+rVV10 relaxed it, with its middle held. A reconstruction may have been missed.", "The remaining notes are on the crystal's structure and ground state.", "The gap in r²SCAN+rVV10 is typically 20 to 30% too narrow, by our tests."], "values": {"surface_energy_J_per_m2": 0.59, "ionisation_energy_eV": 6.21, "electron_affinity_eV": 3.72, "ionisation_energy_hse06_eV": 6.54, "electron_affinity_hse06_eV": 3.55, "gap_at_face_eV": 2.49, "tensile_surface_stress_averaged_over_directions_N_per_m": 0.3, "outer_atoms_move_out_from_slab_middle_A": {"Mg": -0.35, "Zn": -0.52, "Se": {"least": 0.1, "greatest": 0.22}}}, "structure": {"cell": {"a": 4.08, "b": 8.203, "c": 5.783}, "sites": [["Mg", "2a", 0, 0.1315, 0], ["Zn", "2a", 0, 0.6188, 0.004], ["Se", "2a", 0, 0.3832, 0.264], ["Se", "2a", 0, 0.8679, 0.2374]], "relaxed_in": "r²SCAN+rVV10", "starting_structure": "a calculated one from the Alexandria database", "slab": {"atoms": 40, "thickness_A": 20.4, "surface_cell": {"a": 5.78, "b": 8.2, "gamma": 90.0}}}, "ground_state": {"method": "r²SCAN+rVV10", "program": "dft", "energy_above_hull_meV_per_atom": 25, "magnetic_order": "none"}, "run_times": {"this_property": ["The learned potential PET-OMat, first guess at the structure, which DFT may not use (8 atoms): 8 s on 4 vCPUs (Intel Xeon).", "The learned potential PET-OMat, screening and relaxations of candidate slabs, 3 runs (at most 128 atoms): from 27 s (1 face) to 2.9 min (13 faces) on 16 vCPUs (Intel Xeon), summing to 4.0 min.", "r²SCAN+rVV10 relaxation in a fixed cell, 3 runs (cell with vacuum): from 31 s (24 atoms, 6 k-points, 4 steps) to 51 s (24 atoms, 12 k-points, 5 steps) on 4 vCPUs, summing to 1.9 min.", "r²SCAN+rVV10 relaxation in a fixed cell, 2 runs (cell with vacuum): 38 s (40 atoms, 6 k-points, 5 steps) and 54 s (64 atoms, 4 k-points, 4 steps) on 16 vCPUs (AMD EPYC).", "r²SCAN+rVV10 relaxation in a fixed cell (40 atoms, 4 k-points, cell with vacuum, 4 steps): 5 s on one H100 GPU.", "r²SCAN+rVV10 single point, 9 runs: from 6 s (8 atoms, 48 k-points) to 48 s (24 atoms, 20 k-points, cell with vacuum) on 4 vCPUs, summing to 3.6 min.", "r²SCAN+rVV10 single point, 4 runs (cell with vacuum): from 21 s (40 atoms, 4 k-points) to 38 s (64 atoms, 4 k-points) on 16 vCPUs (AMD EPYC), summing to 2.0 min.", "r²SCAN+rVV10 single point with band energies, 3 runs (cell with vacuum): from 48 s (24 atoms, 20 k-points, bands at 33 k-points) to 1.8 min (64 atoms, 4 k-points, bands at 14 k-points) on 16 vCPUs (AMD EPYC), summing to 3.7 min.", "r²SCAN+rVV10 single point with band energies, 2 runs (8 atoms, bands at 1 k-point): 7 s (32 k-points) and 8 s (64 k-points) on 4 vCPUs (Intel Xeon 6975P-C).", "HSE06 single point (8 atoms, 64 k-points): 21 s on 16 vCPUs (Intel Xeon).", "HSE06 single point, 3 runs (cell with vacuum): from 1.9 min (16 atoms, 9 k-points) to 23 min (40 atoms, 4 k-points) on 16 vCPUs (AMD EPYC), summing to 31 min.", "Together these used 12 vCPU-hours and 5 s of an H100.", "These runs were for 3 cuts of its faces together."]}}